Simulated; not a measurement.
{"formula": "CoGeAsO6", "space_group": "C2/c", "property": "relaxed structure and formation energy", "method": {"name": "r²SCAN+U (U = 2.3 eV on Co)", "program": "dft", "known_error": "On oxides and halides with a U in our tests, it missed measured formation enthalpies by 0.03 eV per atom and volumes by 1% on average. Its competing phases and elements may have used any of our builds. Put on one zero, their energies agreed within 0.13 meV per atom in nine of ten, but about one magnetic run in fifty ended in another state."}, "notes": ["A learned potential took the relaxation's first steps, and DFT finished it. No distortion of lower symmetry was looked for, except any that an order of spins or orbitals brings, so the crystal may be unstable against one.", "The hull is built from a list of measured and predicted phases of these elements, in the same method. Most of those were relaxed by a learned potential and then loosely by DFT, which in a few left the potential's cell as it was.", "The energies of the metals with a U, and of O₂, F₂ and Cl₂, each have a shift that is fitted to measured formation enthalpies.", "A label such as O1 counts that element's sites, in the structure's order.", "The crystal's structure is within 0.1 Å of space group P-31c.", "In our tests on oxides, the gap in r²SCAN with a U missed measured ones by 0.5 eV on average, and was about as often too wide as too narrow.", "r²SCAN+U can choose the wrong magnetic order, or give one to a crystal that really has none.", "With a U, an order of the d orbitals can distort a crystal far more than it really does."], "caution": "Some of these results are doubtful; see the notes after them.", "values": {"formation_energy_eV_per_atom": -1.45, "energy_above_hull_meV_per_atom": 79, "band_gap_eV": 0.97, "gap_is_direct": true, "least_direct_gap_eV": 0.97, "density_g_per_cm3": 5.83, "volume_Å3_per_atom": 9.57, "magnetic_order": "antiferromagnetic", "kind_of_order_is_decided_in_this_method": false, "net_moment_μB_per_formula_unit": 0.0, "dimensions_of_bonding": 3, "is_polar": false, "nearest_neighbours_Å": {"As–O": 1.82, "Ge–O": 1.88, "Co–O": 2.03}, "neighbours": {"Co": "6 O (2 at 2.03 and 4 at 2.05 Å) [CoO₆ octahedron]", "Ge": "6 O at 1.88 Å [GeO₆ octahedron, angles 82 to 94°]", "As": "6 O (2 at 1.82, 2 at 1.83 and 2 at 1.84 Å) [AsO₆ octahedron, angles 85 to 93°]", "O1": "1 As at 1.84 Å, 1 Ge at 1.88 Å and 1 Co at 2.03 Å", "O2": "1 As at 1.83 Å, 1 Ge at 1.88 Å and 1 Co at 2.05 Å", "O3": "1 As at 1.82 Å, 1 Ge at 1.88 Å and 1 Co at 2.05 Å"}, "shortest_distances_of_other_pairs_Å": {"Co–Ge": 3.51}, "lowest_mixture_of_other_formulas": [{"formula": "CoAs2O6", "space_group": "P-31m", "share_of_atoms": 0.5, "formation_energy_eV_per_atom": -1.44, "structure_is_from": "the Materials Project"}, {"formula": "GeO2", "space_group": "P4_2/mnm", "share_of_atoms": 0.333, "formation_energy_eV_per_atom": -1.917, "structure_is_from": "the Materials Project"}, {"formula": "Co3O4", "space_group": "Fd-3m", "share_of_atoms": 0.13, "formation_energy_eV_per_atom": -1.309, "structure_is_from": "the Materials Project"}, {"formula": "O2", "share_of_atoms": 0.037}], "energy_above_that_mixture_meV_per_atom": 79}, "structure": {"cell": {"a": 4.775, "b": 8.328, "c": 8.666, "beta": 90.14}, "sites": [["Co", "4a", 0, 0, 0], ["Ge", "4e", 0, 0.3333, 0.25], ["As", "4e", 0, 0.6663, 0.25], ["O", "8f", 0.15, 0.4964, 0.8666], ["O", "8f", 0.1691, 0.1776, 0.8664], ["O", "8f", 0.1823, 0.1736, 0.3661]], "relaxed_in": "r²SCAN+U (U = 2.3 eV on Co)", "before_relaxation": {"source": "a calculated one from the Alexandria database", "space_group": "P-31c", "cell": {"a": 4.895, "c": 8.787}, "sites": [["Co", "2b", 0, 0, 0], ["Ge", "2c", "1/3", "2/3", 0.25], ["As", "2d", "2/3", "1/3", 0.25], ["O", "12i", 0.0079, 0.3567, 0.6333]]}}, "notes_on_the_results": {"notes": ["The crystal's relaxation began in space group P-31c with 18 atoms in the primitive cell, and didn't keep that symmetry.", "Through its 6 O, Co shares corners with 6 Ge and 6 As. Through its 6 O, Ge shares edges with 3 As, and corners with 6 Co. Through its 6 O, As shares edges with 3 Ge, and corners with 6 Co.", "The formation energy is relative to Co's fitted energy, diamond Ge, black As (not its usual form) and O₂'s fitted energy.", "Another structure of this formula, one from our own calculations in space group P4_2nm, lies 65 meV per atom below the crystal. That structure has a formation energy of −1.515 eV per atom and 9.0 Å³ per atom, and is listed with 18 atoms in its primitive cell. On its own mesh of k-points, that structure's gap is 2.1 eV in r²SCAN+U.", "Occupations of the d shells' natural orbitals, out of 1 for each spin, with U = 2.3 eV on Co: Co, majority 1.00 × 3, 0.99 × 2 and minority 1.00, 0.30, 0.29, 0.17, 0.10.", "The electrons with a U may settle in several states, and this is the lowest that a search found in this cell. The orbitals with a U have less symmetry than the starting structure, and the atoms were free to follow.", "The band gap is direct, at the zone-boundary point k = (0.5, 0.5, 0). Here k is in the reciprocal axes of the conventional cell."]}, "run_times": {"relaxation_and_ground_state": ["The learned potential PET-OMat, first guess at the structure, which DFT may not use (18 atoms): 15 s on 4 vCPUs (AMD EPYC).", "r²SCAN+U single point (18 atoms, 75 k-points, spin-polarised): 25 s on 4 vCPUs (AMD EPYC).", "r²SCAN+U search for the lowest filling of the orbitals, 3 runs (18 atoms, 18 k-points, spin-polarised, light settings): 30 s to 4.0 min each on 4 vCPUs (AMD EPYC), summing to 6.4 min.", "r²SCAN+U single point, 11 runs (18 atoms): from 13 s (108 k-points, light settings) to 35 s (75 k-points, spin-polarised) on 4 vCPUs (AMD EPYC), summing to 4.8 min.", "r²SCAN+U single point, 12 runs (spin-polarised): from 9 s (18 atoms, 108 k-points, light settings) to 36 s (72 atoms, 3×3×3 k-mesh, light settings) on 16 vCPUs (AMD EPYC), summing to 3.7 min.", "r²SCAN+U relaxation, 5 runs (18 atoms, spin-polarised): from 25 s (256 k-points, 2 steps) to 54 s (256 k-points, 4 steps) on 16 vCPUs (AMD EPYC), summing to 2.9 min.", "r²SCAN+U single point with band energies, 3 runs (18 atoms, 256 k-points, spin-polarised): from 33 s (bands at 68 k-points) to 41 s (bands at 418 k-points) on 16 vCPUs (AMD EPYC), summing to 1.8 min.", "Together these used 3.0 vCPU-hours."]}}